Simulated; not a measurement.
{"formula": "V4WRu5", "space_group": "P4/mmm", "property": "optical response and colour of a metal", "method": {"name": "r²SCAN", "program": "dft", "known_error": "In our tests on 21 metals, its reflectance near 633 nm missed the measured one by 4 percentage points in the median, but by 19 to 28 in copper, TiN and AuAl₂, and in an earlier test by 38 in VN."}, "notes": ["The spectrum is that of independent particles, without local fields or spin–orbit coupling. The free electrons' damping isn't calculated, but taken as 0.1 eV. The transitions between bands are smeared by 0.1 eV, and their lifetimes, which would smooth peaks and dips, are left out.", "A reflectance is a flat surface's at normal incidence, and the colour is that of its mirror reflection in daylight. They and ε are means over polarisations. The film is free-standing and has that mean ε, and the sunlight is AM1.5G. The sphere is far smaller than the wavelength, and a value for a range is a mean over photon energy. The dip is the lowest clear local minimum from 390 to 750 nm, and its place is only rough.", "These are the figures of the magnetic order that is given, and can change much with that order. The plasma energy and colour can be far off if the moments are false.", "The lowest plasmon is taken as the first energy at which ε₁ rises through zero with an ε₂ under 2, or under 5 if that zero is sharp. The strongest peak of energy loss can lie far higher. Over 8 eV ε₁ often grazes zero, so the plasmon can be many eV wide, and another zero could have counted. Its energy hasn't been tested against measurement.", "The remaining notes are on the crystal's structure and ground state.", "r²SCAN can give a metal moments that are too large, or that the real one lacks, and can choose the wrong order."], "caution": "The crystal's structure or ground state is in some doubt; see the notes after the results.", "structure": {"cell": {"a": 2.934, "c": 15.884}, "sites": [["V", "2g", 0, 0, 0.2082], ["V", "2g", 0, 0, 0.4032], ["W", "1a", 0, 0, 0], ["Ru", "1d", 0.5, 0.5, 0.5], ["Ru", "2h", 0.5, 0.5, 0.1189], ["Ru", "2h", 0.5, 0.5, 0.3072]], "relaxed_in": "r²SCAN", "starting_structure": "a calculated one from the Alexandria database"}, "values": {"unscreened_plasma_energy_of_free_electrons_eV": 4.57, "least_unscreened_plasma_energy_over_polarisations_eV": 2.95, "polarisation_of_plasmon_and_onset": "across c", "lowest_plasmon_eV": 10.68, "interband_onset_eV": null, "reflectance_percent": {"450 nm": 63, "550 nm": 60, "633 nm": 59, "650 nm": 59}, "permittivity_at_633_nm": {"ε1": 7.7, "ε2": 34}, "dip_in_reflectance": {"wavelength_nm": 600, "reflectance_percent": 59}, "interband_ε2": {"0.5 eV": 98, "0.75 eV": 52, "1 eV": 39, "1.25 eV": 41, "1.5 eV": 40, "2 eV": 34, "3 eV": 35, "5 eV": 13}, "colour_CIELAB": {"L*": 82, "a*": 0, "b*": -2, "C*": 2}, "sunlight_absorbed_by_an_opaque_piece_percent": 36, "daylight_through_a_10_nm_film_percent": 11, "width_of_hyperbolic_range_eV": 0.0, "absorption_of_a_small_sphere_in_water_um2_per_um3": {"400 to 700 nm": 6.9, "700 to 1350 nm": 3.4}, "mean_interband_ε2_from_800_to_2500_nm": 49}, "ground_state": {"method": "r²SCAN", "program": "dft", "energy_above_hull_meV_per_atom": 68, "magnetic_order": "ferromagnetic", "kind_of_order_is_decided_in_this_method": false}, "notes_on_the_results": {"notes": ["The free electrons' plasma energy is 4.57 eV (5.2 across c and 2.9 along c). The plasmon is given for light polarised across c, where the crystal conducts best. That polarisation's ε₁ first rises through zero at 1.12 eV, but with an ε₂ of 40 that is too damped to count as a plasmon. The lowest zero that is sharp, or has little loss, is the plasmon at 10.68 eV.", "For light polarised across c, the ε₂ of the transitions between bands is already over 1 at 0.3 eV, the lowest energy that is looked at, so no onset is given. A clear window, in which it stays under 1 just above the plasmon, is looked for only where the plasmon lies under 5 eV.", "The absorption of a small sphere of it in water has no strong, clear peak between 0.5 and 5 eV, but rises to 31 μm² per μm³ by 5 eV. The sphere's plasmon needs ε₁ near −3.5 and a small ε₂.", "From 0.91 eV to 1.11 eV, ε₁ is negative for one polarisation and positive for another, and that is the widest of several such stretches. But to count as hyperbolic it has to be larger in size than ε₂ in both, and no such range is 0.05 eV wide. Within that stretch it comes nearest at 0.99 eV, where ε is −8.1 + 41i across c and 8.9 + 42i along c.", "The remaining notes are on the crystal's structure and ground state.", "The magnetic order is undecided, since the lowest states are too close to rank with confidence."]}, "run_times": {"this_property": ["r²SCAN single point with independent-particle optics (10 atoms, 676 k-points, 338-point k-mesh for the optics, 171 bands, k·p interpolation between the k-points, spin-polarised): 71 s on 16 vCPUs (AMD EPYC)."]}}